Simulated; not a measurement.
{"series": "Ions by the loss of Br from GeBrIₙ, in the gas", "what_changes": "the number of I ligands, n", "about": "These values are gathered from the members' own records, and the series may have further members that aren't given here. A pair of members is compared in the methods that have both. The methods disagree on it if two put it in opposite orders, each by more than any stated margin, and it's otherwise too close to tell if one is within that margin. Signs are counted likewise. A percentage is null where the mean size is within the margin. Agreement between methods doesn't show that they're right.", "quantities": [{"quantity": "the threshold at 0 K of dissociative attachment, with the electron on what is lost, in eV", "methods_and_checks": ["A threshold is the least energy that an electron has to bring for the parts at rest, with no barrier or resonance calculated, and a negative one means that the step gives out energy. Single points in PySCF, in a triple-zeta basis with diffuse functions (quadruple zeta for CCSD(T)), on ωB97X-D3(BJ) structures, with a shared spin–orbit shift and, unless the value is vertical, zero-point energy. A member may never have been made. Each ion has the lowest form that any start reached. Other isomers weren't searched for, and may lie lower. Thresholds of attachment aren't checked against measurements."], "members": [{"member": "e⁻ + GeBr → Ge + Br⁻", "note": "One determinant may give only part of the spin–orbit lowering of the free Ge, so thresholds that produce it may be too high.", "ωB97M-V": 0.2, "PBE0-D3(BJ)": 0.31, "r²SCAN-D4": 0.33, "B2GP-PLYP-D3(BJ)": 0.28, "CCSD(T)": 0.15}, {"member": "e⁻ + GeBrI → GeI + Br⁻", "ωB97M-V": 0.04, "PBE0-D3(BJ)": 0.13, "r²SCAN-D4": 0.11, "B2GP-PLYP-D3(BJ)": 0.13, "CCSD(T)": 0.03}, {"member": "e⁻ + GeBrI2 → GeI2 + Br⁻", "ωB97M-V": -1.66, "PBE0-D3(BJ)": -1.48, "r²SCAN-D4": -1.46, "B2GP-PLYP-D3(BJ)": -1.56, "CCSD(T)": -1.66}, {"member": "e⁻ + GeBrI3 → GeI3 + Br⁻", "ωB97M-V": -0.38, "PBE0-D3(BJ)": -0.37, "r²SCAN-D4": -0.48, "B2GP-PLYP-D3(BJ)": -0.3, "CCSD(T)": -0.34}], "agreement": {"margin": 0.05, "all methods": {"on_each_member's_sign": {"agree": 3, "disagree": 0, "too_close_to_tell": 1}, "on_each_pair's_order": {"agree": 6, "disagree": 0}}, "PBE0-D3(BJ) against ωB97M-V": {"on_each_member's_sign": {"agree": 3, "disagree": 0, "too_close_to_tell": 1}, "on_each_pair's_order": {"agree": 6, "disagree": 0}, "mean_difference": 0.0975, "mean_absolute_difference_as_percent_of_the_mean_size": 17.1, "mean_absolute_difference_in_changes_between_members_as_percent_of_their_mean_size": 8.8}, "r²SCAN-D4 against ωB97M-V": {"on_each_member's_sign": {"agree": 3, "disagree": 0, "too_close_to_tell": 1}, "on_each_pair's_order": {"agree": 6, "disagree": 0}, "mean_difference": 0.075, "mean_absolute_difference_as_percent_of_the_mean_size": 21.9, "mean_absolute_difference_in_changes_between_members_as_percent_of_their_mean_size": 16.0}, "B2GP-PLYP-D3(BJ) against ωB97M-V": {"on_each_member's_sign": {"agree": 3, "disagree": 0, "too_close_to_tell": 1}, "on_each_pair's_order": {"agree": 6, "disagree": 0}, "mean_difference": 0.0875, "mean_absolute_difference_as_percent_of_the_mean_size": 15.4, "mean_absolute_difference_in_changes_between_members_as_percent_of_their_mean_size": 1.2}, "CCSD(T) against ωB97M-V": {"on_each_member's_sign": {"agree": 3, "disagree": 0, "too_close_to_tell": 1}, "on_each_pair's_order": {"agree": 6, "disagree": 0}, "mean_difference": -0.005, "mean_absolute_difference_as_percent_of_the_mean_size": 4.4, "mean_absolute_difference_in_changes_between_members_as_percent_of_their_mean_size": 4.7}}}, {"quantity": "the threshold at 0 K of dissociative ionisation, in eV", "methods_and_checks": ["A threshold is the least energy that an electron has to bring for the parts at rest, with no barrier or resonance calculated, and a negative one means that the step gives out energy. Single points in PySCF, in a triple-zeta basis with diffuse functions (quadruple zeta for CCSD(T)), on ωB97X-D3(BJ) structures, with a shared spin–orbit shift and, unless the value is vertical, zero-point energy. A member may never have been made. Each ion has the lowest form that any start reached. Other isomers weren't searched for, and may lie lower. The check that follows covers only the members that are marked as within it. On 16 measured thresholds of dissociative ionisation (of halomethanes, three hydrides and three carbonyls), ωB97M-V is off by a mean of 0.25 eV (2.1%), which passes the limit of 3% that was set beforehand, as do its trends."], "members": [{"member": "e⁻ + GeBr → Ge⁺ + Br + 2 e⁻", "ωB97M-V": 11.08, "PBE0-D3(BJ)": 11.4, "r²SCAN-D4": 11.61, "B2GP-PLYP-D3(BJ)": 11.23, "CCSD(T)": 11.21}, {"member": "e⁻ + GeBrI → GeI⁺ + Br + 2 e⁻", "ωB97M-V": 10.47, "PBE0-D3(BJ)": 10.64, "r²SCAN-D4": 10.73, "B2GP-PLYP-D3(BJ)": 10.51, "CCSD(T)": 10.47}, {"member": "e⁻ + GeBrI2 → GeI2⁺ (rearranged) + Br + 2 e⁻", "note": "GeI2⁺ has 1 new I–I contact at a bonding distance (3.13 Å). So this value isn't comparable with an intact ion's.", "ωB97M-V": 10.48, "PBE0-D3(BJ)": 10.6, "r²SCAN-D4": 10.71, "B2GP-PLYP-D3(BJ)": 10.52, "CCSD(T)": 10.53}, {"member": "e⁻ + GeBrI3 → GeI3⁺ + Br + 2 e⁻", "ωB97M-V": 10.5, "PBE0-D3(BJ)": 10.52, "r²SCAN-D4": 10.51, "B2GP-PLYP-D3(BJ)": 10.45, "CCSD(T)": 10.47}], "agreement": {"margin": 0.05, "all methods": {"on_each_member's_sign": {"agree": 4, "disagree": 0}, "on_each_pair's_order": {"agree": 3, "disagree": 0, "too_close_to_tell": 3}}, "PBE0-D3(BJ) against ωB97M-V": {"on_each_member's_sign": {"agree": 4, "disagree": 0}, "on_each_pair's_order": {"agree": 3, "disagree": 0, "too_close_to_tell": 3}, "mean_difference": 0.157, "mean_absolute_difference_as_percent_of_the_mean_size": 1.5, "mean_absolute_difference_in_changes_between_members_as_percent_of_their_mean_size": 51.4}, "r²SCAN-D4 against ωB97M-V": {"on_each_member's_sign": {"agree": 4, "disagree": 0}, "on_each_pair's_order": {"agree": 3, "disagree": 0, "too_close_to_tell": 3}, "mean_difference": 0.257, "mean_absolute_difference_as_percent_of_the_mean_size": 2.4, "mean_absolute_difference_in_changes_between_members_as_percent_of_their_mean_size": 85.9}, "B2GP-PLYP-D3(BJ) against ωB97M-V": {"on_each_member's_sign": {"agree": 4, "disagree": 0}, "on_each_pair's_order": {"agree": 3, "disagree": 0, "too_close_to_tell": 3}, "mean_difference": 0.045, "mean_absolute_difference_as_percent_of_the_mean_size": 0.7, "mean_absolute_difference_in_changes_between_members_as_percent_of_their_mean_size": 32.4}, "CCSD(T) against ωB97M-V": {"on_each_member's_sign": {"agree": 4, "disagree": 0}, "on_each_pair's_order": {"agree": 3, "disagree": 0, "too_close_to_tell": 3}, "mean_difference": 0.0375, "mean_absolute_difference_as_percent_of_the_mean_size": 0.5, "mean_absolute_difference_in_changes_between_members_as_percent_of_their_mean_size": 28.6}}}, {"quantity": "the threshold at 0 K of dissociative attachment, with the electron on what remains, in eV", "methods_and_checks": ["A threshold is the least energy that an electron has to bring for the parts at rest, with no barrier or resonance calculated, and a negative one means that the step gives out energy. Single points in PySCF, in a triple-zeta basis with diffuse functions (quadruple zeta for CCSD(T)), on ωB97X-D3(BJ) structures, with a shared spin–orbit shift and, unless the value is vertical, zero-point energy. A member may never have been made. Each ion has the lowest form that any start reached. Other isomers weren't searched for, and may lie lower. Thresholds of attachment aren't checked against measurements."], "members": [{"member": "e⁻ + GeBr → Ge⁻ + Br", "ωB97M-V": 2.27, "PBE0-D3(BJ)": 2.26, "r²SCAN-D4": 2.22, "B2GP-PLYP-D3(BJ)": 2.35, "CCSD(T)": 2.14}, {"member": "e⁻ + GeBrI → GeI⁻ + Br", "ωB97M-V": 1.81, "PBE0-D3(BJ)": 1.87, "r²SCAN-D4": 1.85, "B2GP-PLYP-D3(BJ)": 1.92, "CCSD(T)": 1.76}, {"member": "e⁻ + GeBrI2 → GeI2⁻ + Br", "ωB97M-V": -0.33, "PBE0-D3(BJ)": -0.11, "r²SCAN-D4": -0.07, "B2GP-PLYP-D3(BJ)": -0.15, "CCSD(T)": -0.29}, {"member": "e⁻ + GeBrI3 → GeI3⁻ + Br", "ωB97M-V": -0.96, "PBE0-D3(BJ)": -0.78, "r²SCAN-D4": -0.79, "B2GP-PLYP-D3(BJ)": -0.76, "CCSD(T)": -0.85}], "agreement": {"margin": 0.05, "all methods": {"on_each_member's_sign": {"agree": 4, "disagree": 0}, "on_each_pair's_order": {"agree": 6, "disagree": 0}}, "PBE0-D3(BJ) against ωB97M-V": {"on_each_member's_sign": {"agree": 4, "disagree": 0}, "on_each_pair's_order": {"agree": 6, "disagree": 0}, "mean_difference": 0.112, "mean_absolute_difference_as_percent_of_the_mean_size": 8.8, "mean_absolute_difference_in_changes_between_members_as_percent_of_their_mean_size": 6.8}, "r²SCAN-D4 against ωB97M-V": {"on_each_member's_sign": {"agree": 4, "disagree": 0}, "on_each_pair's_order": {"agree": 6, "disagree": 0}, "mean_difference": 0.105, "mean_absolute_difference_as_percent_of_the_mean_size": 9.7, "mean_absolute_difference_in_changes_between_members_as_percent_of_their_mean_size": 9.0}, "B2GP-PLYP-D3(BJ) against ωB97M-V": {"on_each_member's_sign": {"agree": 4, "disagree": 0}, "on_each_pair's_order": {"agree": 6, "disagree": 0}, "mean_difference": 0.142, "mean_absolute_difference_as_percent_of_the_mean_size": 10.6, "mean_absolute_difference_in_changes_between_members_as_percent_of_their_mean_size": 3.6}, "CCSD(T) against ωB97M-V": {"on_each_member's_sign": {"agree": 4, "disagree": 0}, "on_each_pair's_order": {"agree": 6, "disagree": 0}, "mean_difference": -0.0075, "mean_absolute_difference_as_percent_of_the_mean_size": 6.1, "mean_absolute_difference_in_changes_between_members_as_percent_of_their_mean_size": 6.8}}}]}